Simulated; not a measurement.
{"formula": "BiIn2GaS6", "space_group": "P2_1/m", "property": "point defect", "of": {"defect": "Sn on Bi's site"}, "method": {"name": "DD-RSH-CAM supercell at one k-point, with the atoms held where r²SCAN+rVV10 left them after a search in PBEsol, and corrected for its size", "program": "VASP 6.6.1, with our DFT code for the band gap and the permittivities, and pydefect 0.10.1 for the correction", "known_error": "Seventeen donors' levels were 0.19 eV from measured ones on average, but the six deeper than 0.1 eV were 0.4 off and the worst 1.7."}, "notes": ["Charges from +1 to −1 were calculated, in a supercell of 60 atoms whose images lie 11.2 Å apart. There, at one mean-value k-point, away from Γ, VASP relaxed nine defect structures with PBEsol, and then, with r²SCAN+rVV10, the best at each charge that the defect held. A relaxation stops, often at its first step in the second functional, once it is predicted to gain under 4 meV more in the first or 8 meV in the second, and that gain is counted. One that runs out of steps may have up to 50 meV left. The size correction (after Kumagai and Oba) uses a static permittivity of 13 to 25 by axis.", "Only the nearest neighbours are listed, so longer bonds may be left out.", "The remaining notes are on the crystal's structure and ground state.", "Without spin–orbit coupling, the gap in r²SCAN+rVV10 of a compound of Pb, Bi or Po can be far wider than the real one, as it is in PbTe and Bi₂Te₃.", "With spin–orbit coupling a gap in r²SCAN+rVV10 is usually too narrow, so it needn't be nearer the real one than the gap without."], "values": {"host_band_gap_eV": 3.0, "stable_charges": [1, -1], "further_charges_may_be_stable": true, "transition_levels": [{"charges": "+1/-1", "above_valence_band_eV": 1.23, "below_conduction_band_eV": 1.77}]}, "structure": {"cell": {"a": 11.186, "b": 3.8, "c": 12.283, "beta": 116.81}, "sites": [["Bi", "2e", 0.0936, 0.25, 0.388], ["In", "2e", 0.2401, 0.25, 0.7764], ["In", "2e", 0.4498, 0.25, 0.3563], ["Ga", "2e", 0.6666, 0.25, 0.9058], ["S", "2e", 0.0109, 0.25, 0.7803], ["S", "2e", 0.2381, 0.25, 0.1309], ["S", "2e", 0.4584, 0.25, 0.7336], ["S", "2e", 0.6418, 0.25, 0.0769], ["S", "2e", 0.656, 0.25, 0.5688], ["S", "2e", 0.8593, 0.25, 0.396]], "relaxed_in": "r²SCAN+rVV10", "starting_structure": "a calculated one from the Materials Project"}, "ground_state": {"method": "r²SCAN+rVV10", "program": "our DFT code", "energy_above_hull_meV_per_atom": 0, "magnetic_order": "none"}, "notes_on_the_results": {"notes": ["VASP then ran DD-RSH-CAM on three of the defect's structures and on the perfect cell, with the atoms held. Those are the states that were stable in r²SCAN or might become so, and the hybrid hasn't tested any other charge. The valence-band top is the perfect cell's highest level, moved by r²SCAN's step from its k-point to the true top, and the gap of 3.0 eV is DD-RSH-CAM's by our DFT code. These values leave out spin–orbit coupling, which narrows the ground state's gap by 0.31 eV. DD-RSH-CAM's share of exact exchange falls from 100% at short range to 14% at long range, which is the inverse of the crystal's electronic permittivity, and is half way between at 0.4 Å.", "As the Fermi level rises through the gap, the defect's charge goes from +1 to −1. (+1/−1) lies 1.23 eV above the valence-band top and 1.77 eV below the conduction-band bottom. It takes more than one electron at once, but there the charge 0 lies 0.00 eV higher, so near that a negative U isn't shown.", "Counting from the valence-band top, the study from r²SCAN+rVV10's energies, in HSE06's gap of 2.7 eV, has (+1/0) at 1.03 eV; (0/−1) at 1.11 eV. That puts (+1/0) 1.69 eV and (0/−1) 1.61 eV below HSE06's conduction-band bottom.", "At a charge of −1, it has 7 S at 2.68 to 3.23 Å, where Bi had 7 S at 2.66 to 3.22 Å. At a charge of +1, it has 5 S at 2.44 to 2.64 Å, where Bi had 7 S at 2.66 to 3.22 Å (of which 2 S are now 3.63 Å away), and lies 0.6 Å off the site."]}, "run_times": {"this_property": ["Our DFT code, r²SCAN DFPT permittivity and Born charges with their ground state (20 atoms, 40 k-points, further k-points of its own for the field's response): 4.7 min on 4 vCPUs (Intel Xeon 6975P-C).", "Our DFT code, RPA@r²SCAN dielectric matrix at one q-point with its ground state (20 atoms, 2 k-points, 1,944 empty bands, 150 eV screening cutoff): 98 s on 16 vCPUs (Intel Xeon).", "Our DFT code, DD-RSH-CAM single point (20 atoms, 20 k-points): 51 s on 32 vCPUs (AMD EPYC).", "Our DFT code, DD-RSH-CAM's screened stand-in single point with band energies (20 atoms, 20 k-points, bands at 5 k-points): 3.0 min on 32 vCPUs (AMD EPYC).", "Our DFT code, r²SCAN single point, 2 runs (20 atoms): 8 s (24 k-points) and 22 s (84 k-points) on 4 vCPUs (AMD EPYC 9R45).", "Our DFT code, r²SCAN single point with band energies, 5 runs (20 atoms): from 17 s (24 k-points, bands at 45 k-points) to 27 s (24 k-points, bands at 57 k-points) on 4 vCPUs, summing to 1.8 min.", "Our DFT code, HSE06 single point with band energies (20 atoms, 20 k-points, bands at 5 k-points): 2.4 min on 32 vCPUs (AMD EPYC).", "Our DFT code, r²SCAN DFPT Γ-point phonons, permittivity and Born charges with their ground state (20 atoms, 40 k-points, further k-points of its own for the field's response): 2.2 min on 16 vCPUs (Intel Xeon).", "pydefect, finite-size charge corrections, 10 runs: 2 to 3 s each on 4 vCPUs, summing to 21 s.", "Its runs, timed or not, include those on the perfect crystal, and the semilocal search for the defect's structures."]}}